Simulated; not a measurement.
{"material": "amorphous Be₂Ta₂O₇ on GaN", "family": "amorphous insulators on GaN and silicon carbide", "design": {"channel": "GaN", "host": "Ta", "guest": "Be", "share": 0.5, "nitrogen": 0}, "what": "one periodic stack of amorphous Be₂Ta₂O₇ and GaN(0001), with two interfaces", "formula": "Be22Ga120Ta22H18N120O86", "method": "Quenched from the melt with the learned potential PET-MAD, and partly relaxed in r²SCAN with the channel's inner planes held. The barriers use this stack's line-up, HSE06 edges for the channel, and dielectric-dependent PBE0 edges for the vibrating glass. The channel is two mirrored halves, whose backs are capped with hydrogen and face each other across a gap.", "check_against_measurements": {"summary": "Barriers for holes were compared with 18 photoemission values from three groups, mostly of simple oxides on GaN. A change of insulator within one group's values was 0.63 eV off, against 1.03 eV for predicting no change, but among the metal oxides alone it was hardly better than predicting no change. Barriers for electrons failed the same check (1.6 eV off, no better than no change), and oxynitrides, the interface's own dipole and the other properties are unchecked.", "properties": {"barrier for holes": {"bar": "missed, with an error in a change of 0.63 eV, where 0.5 was allowed and predicting no change gives 1.03", "least_change_taken_as_resolved": "0.65 eV"}}, "failed": {"barrier for electrons": "an error in a change of 1.63 eV, against a bar of 0.50 and 1.60 for predicting no change"}}, "known_limit": "Against 12 measured cases on GaN and SiC, ten of this method's conduction edges were within about 0.8 eV, as often high as low. MgO's was about 3 eV too low, and that of an oxide of Al and Ti 1.5 eV too high. So a change in the barrier for electrons between insulators was no better than predicting none.", "caveats": ["By our own rule, a cell is partly crystallised if its cations' strongest Bragg peak is over half a perfect crystal's. Glassy ones have 0.15 to 0.4 of it, and some lie between.", "The hybrid's gaps of these glasses can miss those of real films by about 2 eV either way. Silica's is 9.9 eV against a measured 8.9 (Afanas'ev and Stesmans, 2000), and MgO's barriers on GaN are 2.3 eV for holes and 0.1 for electrons, against a measured 1.2 and 2.8 (Supardan and colleagues, 2019)."], "against_photoemission": "This very pair wasn't compared. In the check's Ta₂O₅ on GaN, the insulator's conduction edge over the channel's valence edge is 0.78 eV above one group's measured value, and the barrier for holes is 0.44 eV above one group's measured value. This design may miss by another amount.", "quench_ps": 13.8, "partly_crystallised": false, "strongest_bragg_peak_of_the_cations": 0.167, "barriers_ev": {"electrons": 1.205, "holes": 1.839}, "r2scan_gap_at_one_k_point_ev": 2.431, "largest_force_left_ev_angstrom": 0.113, "structure_from_learned_potential": {"lattice_angstrom": [[9.567, 5.524, 0.0], [-9.567, 5.524, 0.0], [0.0, 0.0, 46.238]], "sites_fractional": [["Ga", 0.9963, 0.5023, 0.6075], ["Ga", 0.1691, 0.8316, 0.6061], ["Ga", 0.9973, 0.9996, 0.6086], ["Ga", 0.1664, 0.3284, 0.607], ["Ga", 0.3247, 0.6573, 0.6051], ["Ga", 0.3275, 0.1608, 0.6074], ["Ga", 0.4992, 0.4964, 0.6051], ["Ga", 0.6627, 0.8255, 0.6075], ["Ga", 0.4972, 0.9946, 0.6039], ["Ga", 0.6652, 0.3271, 0.6073], ["Ga", 0.8325, 0.6645, 0.6066], ["Ga", 0.8302, 0.1592, 0.6053], ["N", 0.1616, 0.663, 0.5912], ["N", 0.3326, 0.9991, 0.5921], ["N", 0.1617, 0.1618, 0.5925], ["N", 0.332, 0.4936, 0.5921], ["N", 0.4963, 0.8244, 0.593], ["N", 0.4979, 0.327, 0.5939], ["N", 0.6667, 0.6641, 0.5922], ["N", 0.8292, 0.9923, 0.593], ["N", 0.6651, 0.1622, 0.592], ["N", 0.8278, 0.496, 0.5928], ["N", 0.0004, 0.834, 0.5944], ["N", 0.998, 0.3326, 0.5946], ["Ga", 0.1657, 0.6661, 0.55], ["Ga", 0.3328, 0.0002, 0.5503], ["Ga", 0.1658, 0.1659, 0.5509], ["Ga", 0.333, 0.4988, 0.5503], ["Ga", 0.4999, 0.8316, 0.5506], ["Ga", 0.4998, 0.332, 0.5512], ["Ga", 0.6671, 0.6668, 0.5504], ["Ga", 0.8331, 0.9985, 0.5508], ["Ga", 0.6668, 0.1667, 0.5502], ["Ga", 0.8328, 0.4995, 0.5508], ["Ga", 0.0002, 0.834, 0.5514], ["Ga", 0.0003, 0.3341, 0.5514], ["N", 0.0, 0.5, 0.5368], ["N", 0.1667, 0.8333, 0.5368], ["N", 0.0, 0.0, 0.5368], ["N", 0.1667, 0.3333, 0.5368], ["N", 0.3333, 0.6667, 0.5368], ["N", 0.3333, 0.1667, 0.5368], ["N", 0.5, 0.5, 0.5368], ["N", 0.6667, 0.8333, 0.5368], ["N", 0.5, 0.0, 0.5368], ["N", 0.6667, 0.3333, 0.5368], ["N", 0.8333, 0.6667, 0.5368], ["N", 0.8333, 0.1667, 0.5368], ["Ga", 0.0, 0.5, 0.4945], ["Ga", 0.1667, 0.8333, 0.4945], ["Ga", 0.0, 0.0, 0.4945], ["Ga", 0.1667, 0.3333, 0.4945], ["Ga", 0.3333, 0.6667, 0.4945], ["Ga", 0.3333, 0.1667, 0.4945], ["Ga", 0.5, 0.5, 0.4945], ["Ga", 0.6667, 0.8333, 0.4945], ["Ga", 0.5, 0.0, 0.4945], ["Ga", 0.6667, 0.3333, 0.4945], ["Ga", 0.8333, 0.6667, 0.4945], ["Ga", 0.8333, 0.1667, 0.4945], ["N", 0.1667, 0.6667, 0.4806], ["N", 0.3333, 1.0, 0.4806], ["N", 0.1667, 0.1667, 0.4806], ["N", 0.3333, 0.5, 0.4806], ["N", 0.5, 0.8333, 0.4806], ["N", 0.5, 0.3333, 0.4806], ["N", 0.6667, 0.6667, 0.4806], ["N", 0.8333, 1.0, 0.4806], ["N", 0.6667, 0.1667, 0.4806], ["N", 0.8333, 0.5, 0.4806], ["N", 0.0, 0.8333, 0.4806], ["N", 1.0, 0.3333, 0.4806], ["Ga", 0.1667, 0.6667, 0.4383], ["Ga", 0.3333, 1.0, 0.4383], ["Ga", 0.1667, 0.1667, 0.4383], ["Ga", 0.3333, 0.5, 0.4383], ["Ga", 0.5, 0.8333, 0.4383], ["Ga", 0.5, 0.3333, 0.4383], ["Ga", 0.6667, 0.6667, 0.4383], ["Ga", 0.8333, 1.0, 0.4383], ["Ga", 0.6667, 0.1667, 0.4383], ["Ga", 0.8333, 0.5, 0.4383], ["Ga", 0.0, 0.8333, 0.4383], ["Ga", 1.0, 0.3333, 0.4383], ["N", 0.0, 0.5, 0.4245], ["N", 0.1667, 0.8333, 0.4245], ["N", 0.0, 0.0, 0.4245], ["N", 0.1667, 0.3333, 0.4245], ["N", 0.3333, 0.6667, 0.4245], ["N", 0.3333, 0.1667, 0.4245], ["N", 0.5, 0.5, 0.4245], ["N", 0.6667, 0.8333, 0.4245], ["N", 0.5, 0.0, 0.4245], ["N", 0.6667, 0.3333, 0.4245], ["N", 0.8333, 0.6667, 0.4245], ["N", 0.8333, 0.1667, 0.4245], ["Ga", 0.0, 0.5, 0.3821], ["Ga", 0.1667, 0.8333, 0.3821], ["Ga", 0.0, 0.0, 0.3821], ["Ga", 0.1667, 0.3333, 0.3821], ["Ga", 0.3333, 0.6667, 0.3821], ["Ga", 0.3333, 0.1667, 0.3821], ["Ga", 0.5, 0.5, 0.3821], ["Ga", 0.6667, 0.8333, 0.3821], ["Ga", 0.5, 0.0, 0.3821], ["Ga", 0.6667, 0.3333, 0.3821], ["Ga", 0.8333, 0.6667, 0.3821], ["Ga", 0.8333, 0.1667, 0.3821], ["N", 0.1667, 0.6667, 0.3683], ["N", 0.3333, 1.0, 0.3683], ["N", 0.1667, 0.1667, 0.3683], ["N", 0.3333, 0.5, 0.3683], ["N", 0.5, 0.8333, 0.3683], ["N", 0.5, 0.3333, 0.3683], ["N", 0.6667, 0.6667, 0.3683], ["N", 0.8333, 1.0, 0.3683], ["N", 0.6667, 0.1667, 0.3683], ["N", 0.8333, 0.5, 0.3683], ["N", 0.0, 0.8333, 0.3683], ["N", 1.0, 0.3333, 0.3683], ["H", 0.3333, 1.0, 0.3462], ["H", 0.1667, 0.1667, 0.3462], ["H", 0.3333, 0.5, 0.3462], ["H", 0.5, 0.8333, 0.3462], ["H", 0.6667, 0.6667, 0.3462], ["H", 0.6667, 0.1667, 0.3462], ["H", 0.8333, 0.5, 0.3462], ["H", 0.0, 0.8333, 0.3462], ["H", 1.0, 0.3333, 0.3462], ["Ga", 0.0061, 0.5076, 0.0009], ["Ga", 0.1726, 0.8383, 0.9982], ["Ga", 0.0054, 0.0114, 0.9996], ["Ga", 0.1672, 0.341, 0.0021], ["Ga", 0.3366, 0.6707, 0.0014], ["Ga", 0.3325, 0.1686, 0.9985], ["Ga", 0.4998, 0.5037, 0.0006], ["Ga", 0.6686, 0.8362, 0.0014], ["Ga", 0.5012, 0.0002, 0.0022], ["Ga", 0.6737, 0.3393, 0.9983], ["Ga", 0.8333, 0.671, 0.0011], ["Ga", 0.8318, 0.1674, 0.9997], ["N", 0.1713, 0.6731, 0.0143], ["N", 0.3354, 0.0049, 0.0142], ["N", 0.1724, 0.1759, 0.0145], ["N", 0.3362, 0.5051, 0.0158], ["N", 0.5024, 0.8356, 0.0156], ["N", 0.504, 0.3357, 0.0117], ["N", 0.6669, 0.6687, 0.0144], ["N", 0.836, 0.0039, 0.0139], ["N", 0.667, 0.1711, 0.0136], ["N", 0.8358, 0.504, 0.0142], ["N", 0.0038, 0.8401, 0.012], ["N", 0.9957, 0.3352, 0.014], ["Ga", 0.1677, 0.6681, 0.0562], ["Ga", 0.3332, 0.0006, 0.0559], ["Ga", 0.1681, 0.168, 0.0562], ["Ga", 0.334, 0.5009, 0.0569], ["Ga", 0.5001, 0.8333, 0.0569], ["Ga", 0.5005, 0.333, 0.0551], ["Ga", 0.6664, 0.6667, 0.0564], ["Ga", 0.834, 0.0008, 0.056], ["Ga", 0.6669, 0.1678, 0.0559], ["Ga", 0.8332, 0.4999, 0.0561], ["Ga", 0.0013, 0.8347, 0.0553], ["Ga", 0.9991, 0.3335, 0.0562], ["N", 0.0, 0.5, 0.07], ["N", 0.1667, 0.8333, 0.07], ["N", 0.0, 0.0, 0.07], ["N", 0.1667, 0.3333, 0.07], ["N", 0.3333, 0.6667, 0.07], ["N", 0.3333, 0.1667, 0.07], ["N", 0.5, 0.5, 0.07], ["N", 0.6667, 0.8333, 0.07], ["N", 0.5, 0.0, 0.07], ["N", 0.6667, 0.3333, 0.07], ["N", 0.8333, 0.6667, 0.07], ["N", 0.8333, 0.1667, 0.07], ["Ga", 0.0, 0.5, 0.1123], ["Ga", 0.1667, 0.8333, 0.1123], ["Ga", 0.0, 0.0, 0.1123], ["Ga", 0.1667, 0.3333, 0.1123], ["Ga", 0.3333, 0.6667, 0.1123], ["Ga", 0.3333, 0.1667, 0.1123], ["Ga", 0.5, 0.5, 0.1123], ["Ga", 0.6667, 0.8333, 0.1123], ["Ga", 0.5, 0.0, 0.1123], ["Ga", 0.6667, 0.3333, 0.1123], ["Ga", 0.8333, 0.6667, 0.1123], ["Ga", 0.8333, 0.1667, 0.1123], ["N", 0.1667, 0.6667, 0.1262], ["N", 0.3333, 1.0, 0.1262], ["N", 0.1667, 0.1667, 0.1262], ["N", 0.3333, 0.5, 0.1262], ["N", 0.5, 0.8333, 0.1262], ["N", 0.5, 0.3333, 0.1262], ["N", 0.6667, 0.6667, 0.1262], ["N", 0.8333, 1.0, 0.1262], ["N", 0.6667, 0.1667, 0.1262], ["N", 0.8333, 0.5, 0.1262], ["N", 0.0, 0.8333, 0.1262], ["N", 1.0, 0.3333, 0.1262], ["Ga", 0.1667, 0.6667, 0.1685], ["Ga", 0.3333, 1.0, 0.1685], ["Ga", 0.1667, 0.1667, 0.1685], ["Ga", 0.3333, 0.5, 0.1685], ["Ga", 0.5, 0.8333, 0.1685], ["Ga", 0.5, 0.3333, 0.1685], ["Ga", 0.6667, 0.6667, 0.1685], ["Ga", 0.8333, 1.0, 0.1685], ["Ga", 0.6667, 0.1667, 0.1685], ["Ga", 0.8333, 0.5, 0.1685], ["Ga", 0.0, 0.8333, 0.1685], ["Ga", 1.0, 0.3333, 0.1685], ["N", 0.0, 0.5, 0.1824], ["N", 0.1667, 0.8333, 0.1824], ["N", 0.0, 0.0, 0.1824], ["N", 0.1667, 0.3333, 0.1824], ["N", 0.3333, 0.6667, 0.1824], ["N", 0.3333, 0.1667, 0.1824], ["N", 0.5, 0.5, 0.1824], ["N", 0.6667, 0.8333, 0.1824], ["N", 0.5, 0.0, 0.1824], ["N", 0.6667, 0.3333, 0.1824], ["N", 0.8333, 0.6667, 0.1824], ["N", 0.8333, 0.1667, 0.1824], ["Ga", 0.0, 0.5, 0.2247], ["Ga", 0.1667, 0.8333, 0.2247], ["Ga", 0.0, 0.0, 0.2247], ["Ga", 0.1667, 0.3333, 0.2247], ["Ga", 0.3333, 0.6667, 0.2247], ["Ga", 0.3333, 0.1667, 0.2247], ["Ga", 0.5, 0.5, 0.2247], ["Ga", 0.6667, 0.8333, 0.2247], ["Ga", 0.5, 0.0, 0.2247], ["Ga", 0.6667, 0.3333, 0.2247], ["Ga", 0.8333, 0.6667, 0.2247], ["Ga", 0.8333, 0.1667, 0.2247], ["N", 0.1667, 0.6667, 0.2385], ["N", 0.3333, 1.0, 0.2385], ["N", 0.1667, 0.1667, 0.2385], ["N", 0.3333, 0.5, 0.2385], ["N", 0.5, 0.8333, 0.2385], ["N", 0.5, 0.3333, 0.2385], ["N", 0.6667, 0.6667, 0.2385], ["N", 0.8333, 1.0, 0.2385], ["N", 0.6667, 0.1667, 0.2385], ["N", 0.8333, 0.5, 0.2385], ["N", 0.0, 0.8333, 0.2385], ["N", 1.0, 0.3333, 0.2385], ["H", 0.3333, 1.0, 0.2606], ["H", 0.1667, 0.1667, 0.2606], ["H", 0.3333, 0.5, 0.2606], ["H", 0.5, 0.8333, 0.2606], ["H", 0.6667, 0.6667, 0.2606], ["H", 0.6667, 0.1667, 0.2606], ["H", 0.8333, 0.5, 0.2606], ["H", 0.0, 0.8333, 0.2606], ["H", 1.0, 0.3333, 0.2606], ["O", 0.1782, 0.3204, 0.6471], ["Ta", 0.7631, 0.1746, 0.7992], ["O", 0.3264, 0.7953, 0.694], ["O", 0.8354, 0.0677, 0.7776], ["Ta", 0.3207, 0.4978, 0.9404], ["O", 0.0626, 0.9515, 0.8553], ["O", 0.1138, 0.368, 0.8474], ["O", 0.2819, 0.0774, 0.8186], ["O", 0.8259, 0.6639, 0.6469], ["O", 0.8206, 0.6483, 0.7346], ["O", 0.9934, 0.6379, 0.7833], ["Ta", 0.9179, 0.8251, 0.8852], ["O", 0.2551, 0.0423, 0.9082], ["Ta", 0.874, 0.5474, 0.9403], ["Ta", 0.4841, 0.3291, 0.7616], ["O", 0.4348, 0.704, 0.7977], ["Ta", 0.874, 0.6991, 0.7754], ["Be", 0.1587, 0.1705, 0.6596], ["O", 0.1669, 0.458, 0.9047], ["O", 0.4233, 0.9327, 0.8323], ["O", 0.8976, 0.8725, 0.7522], ["Be", 0.9026, 0.2741, 0.7084], ["Be", 0.8982, 0.5981, 0.6661], ["Ta", 0.8278, 0.9997, 0.6743], ["O", 0.5712, 0.5833, 0.8379], ["O", 0.2578, 0.254, 0.8459], ["Ta", 0.1597, 0.6733, 0.6707], ["O", 0.8889, 0.3878, 0.9177], ["Ta", 0.215, 0.3394, 0.8809], ["O", 0.92, 0.1439, 0.6993], ["O", 0.007, 0.378, 0.7307], ["O", 0.526, 0.521, 0.6446], ["O", 0.4194, 0.4398, 0.8853], ["O", 0.4801, 0.2282, 0.8554], ["Ta", 0.3776, 0.7438, 0.8329], ["Be", 0.0978, 0.5033, 0.8462], ["O", 0.1723, 0.4139, 0.9658], ["O", 0.9952, 0.9205, 0.9186], ["O", 0.4919, 0.9744, 0.6431], ["O", 0.2947, 0.5048, 0.7321], ["O", 0.906, 0.3347, 0.7834], ["Be", 0.3176, 0.1318, 0.6776], ["O", 0.8512, 0.9601, 0.8747], ["O", 0.6511, 0.8362, 0.9622], ["O", 0.0374, 0.0827, 0.9625], ["O", 0.3905, 0.1336, 0.7651], ["Ta", 0.5349, 0.6248, 0.874], ["O", 0.9894, 0.0357, 0.6489], ["O", 0.7244, 0.3616, 0.9574], ["O", 0.8049, 0.1295, 0.6453], ["Be", 0.9077, 0.5795, 0.8723], ["O", 0.1162, 0.1456, 0.7502], ["O", 0.3718, 0.3183, 0.729], ["Ta", 0.5171, 0.8333, 0.9377], ["Be", 0.2137, 0.4636, 0.659], ["O", 0.6495, 0.3827, 0.743], ["Be", 0.848, 0.7938, 0.7233], ["O", 0.4858, 0.5177, 0.7612], ["O", 0.1816, 0.6396, 0.825], ["O", 0.2445, 0.3865, 0.7966], ["O", 0.2693, 0.3132, 0.925], ["O", 0.1624, 0.5584, 0.7707], ["O", 0.5427, 0.1628, 0.924], ["Ta", 0.4762, 0.9663, 0.6819], ["O", 0.9248, 0.7043, 0.8522], ["O", 0.4968, 0.9751, 0.9625], ["O", 0.7416, 0.4673, 0.8748], ["Be", 0.3864, 0.2414, 0.8317], ["O", 0.0191, 0.571, 0.9626], ["O", 0.195, 0.817, 0.6444], ["O", 0.5784, 0.0828, 0.7861], ["Be", 0.1621, 0.2921, 0.8234], ["Ta", 0.9867, 0.0394, 0.7774], ["Be", 0.713, 0.3602, 0.6776], ["Ta", 0.7152, 0.0015, 0.8718], ["O", 0.5434, 0.5824, 0.7023], ["O", 0.8103, 0.6456, 0.9615], ["O", 0.4333, 0.1051, 0.6904], ["O", 0.6794, 0.8126, 0.6482], ["O", 0.2094, 0.8655, 0.9593], ["O", 0.3846, 0.8685, 0.9134], ["Ta", 0.3785, 0.0089, 0.7968], ["Ta", 0.3272, 0.5382, 0.7741], ["O", 0.2684, 0.6044, 0.6424], ["O", 0.9337, 0.6598, 0.9054], ["O", 0.7169, 0.582, 0.7944], ["O", 0.5667, 0.8273, 0.8596], ["O", 0.2587, 0.8345, 0.7841], ["Ta", 0.7276, 0.2081, 0.9296], ["Be", 0.7685, 0.2319, 0.6591], ["O", 0.6846, 0.3, 0.6462], ["O", 0.308, 0.1387, 0.9589], ["O", 0.4678, 0.6679, 0.9145], ["O", 0.732, 0.3041, 0.8237], ["Be", 0.733, 0.5034, 0.7214], ["O", 0.6698, 0.9949, 0.9141], ["Ta", 0.6589, 0.6427, 0.6701], ["O", 0.0138, 0.6708, 0.6904], ["Be", 0.0158, 0.4265, 0.7618], ["O", 0.0835, 0.1651, 0.8942], ["O", 0.6468, 0.9781, 0.6913], ["O", 0.7923, 0.289, 0.6903], ["Be", 0.9979, 0.8328, 0.833], ["O", 0.7302, 0.5005, 0.6874], ["O", 0.0659, 0.129, 0.8133], ["Be", 0.0254, 0.4535, 0.8979], ["Ta", 0.3525, 0.9941, 0.9346], ["O", 0.1989, 0.149, 0.692], ["O", 0.9817, 0.5359, 0.6463], ["O", 0.8086, 0.8306, 0.6944], ["Be", 0.5882, 0.5034, 0.8135], ["O", 0.805, 0.165, 0.9603], ["O", 0.9693, 0.8644, 0.8013], ["O", 0.4844, 0.3475, 0.8048], ["O", 0.4609, 0.4966, 0.9617], ["Be", 0.1451, 0.6698, 0.79], ["Be", 0.4282, 0.4888, 0.7251], ["Be", 0.1529, 0.4615, 0.7173], ["O", 0.1557, 0.4972, 0.6859], ["O", 0.7658, 0.0859, 0.8345], ["Be", 0.2167, 0.1959, 0.7231], ["O", 0.0056, 0.5122, 0.8694], ["Be", 0.1538, 0.0868, 0.8366], ["Ta", 0.1501, 0.1095, 0.9304], ["O", 0.2835, 0.1434, 0.6455], ["Ta", 0.6641, 0.2932, 0.8605], ["O", 0.7179, 0.7094, 0.8903], ["O", 0.358, 0.6821, 0.961], ["O", 0.3493, 0.6078, 0.8603], ["O", 0.7311, 0.1892, 0.8828]]}, "structure_after_r2scan": {"lattice_angstrom": [[9.567, 5.524, 0.0], [-9.567, 5.524, 0.0], [0.0, 0.0, 46.238]], "sites_fractional": [["Ga", 0.9963, 0.5022, 0.6068], ["Ga", 0.1695, 0.8314, 0.6063], ["Ga", 0.9971, 0.9996, 0.6085], ["Ga", 0.1662, 0.3281, 0.607], ["Ga", 0.3247, 0.6571, 0.6052], ["Ga", 0.3273, 0.1607, 0.6075], ["Ga", 0.4991, 0.4969, 0.6053], ["Ga", 0.6631, 0.8261, 0.6076], ["Ga", 0.4972, 0.9943, 0.6042], ["Ga", 0.6651, 0.327, 0.6071], ["Ga", 0.8316, 0.664, 0.6065], ["Ga", 0.8298, 0.1591, 0.6054], ["N", 0.1624, 0.6634, 0.5912], ["N", 0.3328, 0.999, 0.5923], ["N", 0.1616, 0.1616, 0.5925], ["N", 0.3318, 0.4935, 0.5921], ["N", 0.4964, 0.8244, 0.5932], ["N", 0.4976, 0.3274, 0.5941], ["N", 0.6665, 0.6644, 0.5922], ["N", 0.8293, 0.9926, 0.593], ["N", 0.6648, 0.1618, 0.592], ["N", 0.8276, 0.496, 0.5926], ["N", 0.0003, 0.8337, 0.5946], ["N", 0.9978, 0.3321, 0.5945], ["Ga", 0.1659, 0.6663, 0.55], ["Ga", 0.3329, 0.0002, 0.5505], ["Ga", 0.1658, 0.1659, 0.5508], ["Ga", 0.333, 0.4989, 0.5504], ["Ga", 0.4999, 0.8316, 0.5507], ["Ga", 0.4997, 0.3321, 0.5512], ["Ga", 0.667, 0.6669, 0.5505], ["Ga", 0.8331, 0.9986, 0.5508], ["Ga", 0.6667, 0.1666, 0.5503], ["Ga", 0.8326, 0.4996, 0.5507], ["Ga", 0.0003, 0.834, 0.5515], ["Ga", 0.0003, 0.3339, 0.5514], ["N", 0.0, 0.5, 0.5368], ["N", 0.1667, 0.8333, 0.5368], ["N", 0.0, 0.0, 0.5368], ["N", 0.1667, 0.3333, 0.5368], ["N", 0.3333, 0.6667, 0.5368], ["N", 0.3333, 0.1667, 0.5368], ["N", 0.5, 0.5, 0.5368], ["N", 0.6667, 0.8333, 0.5368], ["N", 0.5, 0.0, 0.5368], ["N", 0.6667, 0.3333, 0.5368], ["N", 0.8333, 0.6667, 0.5368], ["N", 0.8333, 0.1667, 0.5368], ["Ga", 0.0, 0.5, 0.4945], ["Ga", 0.1667, 0.8333, 0.4945], ["Ga", 0.0, 0.0, 0.4945], ["Ga", 0.1667, 0.3333, 0.4945], ["Ga", 0.3333, 0.6667, 0.4945], ["Ga", 0.3333, 0.1667, 0.4945], ["Ga", 0.5, 0.5, 0.4945], ["Ga", 0.6667, 0.8333, 0.4945], ["Ga", 0.5, 0.0, 0.4945], ["Ga", 0.6667, 0.3333, 0.4945], ["Ga", 0.8333, 0.6667, 0.4945], ["Ga", 0.8333, 0.1667, 0.4945], ["N", 0.1667, 0.6667, 0.4806], ["N", 0.3333, 1.0, 0.4806], ["N", 0.1667, 0.1667, 0.4806], ["N", 0.3333, 0.5, 0.4806], ["N", 0.5, 0.8333, 0.4806], ["N", 0.5, 0.3333, 0.4806], ["N", 0.6667, 0.6667, 0.4806], ["N", 0.8333, 1.0, 0.4806], ["N", 0.6667, 0.1667, 0.4806], ["N", 0.8333, 0.5, 0.4806], ["N", 0.0, 0.8333, 0.4806], ["N", 1.0, 0.3333, 0.4806], ["Ga", 0.1667, 0.6667, 0.4383], ["Ga", 0.3333, 1.0, 0.4383], ["Ga", 0.1667, 0.1667, 0.4383], ["Ga", 0.3333, 0.5, 0.4383], ["Ga", 0.5, 0.8333, 0.4383], ["Ga", 0.5, 0.3333, 0.4383], ["Ga", 0.6667, 0.6667, 0.4383], ["Ga", 0.8333, 1.0, 0.4383], ["Ga", 0.6667, 0.1667, 0.4383], ["Ga", 0.8333, 0.5, 0.4383], ["Ga", 0.0, 0.8333, 0.4383], ["Ga", 1.0, 0.3333, 0.4383], ["N", 0.0, 0.5, 0.4245], ["N", 0.1667, 0.8333, 0.4245], ["N", 0.0, 0.0, 0.4245], ["N", 0.1667, 0.3333, 0.4245], ["N", 0.3333, 0.6667, 0.4245], ["N", 0.3333, 0.1667, 0.4245], ["N", 0.5, 0.5, 0.4245], ["N", 0.6667, 0.8333, 0.4245], ["N", 0.5, 0.0, 0.4245], ["N", 0.6667, 0.3333, 0.4245], ["N", 0.8333, 0.6667, 0.4245], ["N", 0.8333, 0.1667, 0.4245], ["Ga", 0.0, 0.5, 0.3821], ["Ga", 0.1667, 0.8333, 0.3821], ["Ga", 0.0, 0.0, 0.3821], ["Ga", 0.1667, 0.3333, 0.3821], ["Ga", 0.3333, 0.6667, 0.3821], ["Ga", 0.3333, 0.1667, 0.3821], ["Ga", 0.5, 0.5, 0.3821], ["Ga", 0.6667, 0.8333, 0.3821], ["Ga", 0.5, 0.0, 0.3821], ["Ga", 0.6667, 0.3333, 0.3821], ["Ga", 0.8333, 0.6667, 0.3821], ["Ga", 0.8333, 0.1667, 0.3821], ["N", 0.1667, 0.6667, 0.3683], ["N", 0.3333, 1.0, 0.3683], ["N", 0.1667, 0.1667, 0.3683], ["N", 0.3333, 0.5, 0.3683], ["N", 0.5, 0.8333, 0.3683], ["N", 0.5, 0.3333, 0.3683], ["N", 0.6667, 0.6667, 0.3683], ["N", 0.8333, 1.0, 0.3683], ["N", 0.6667, 0.1667, 0.3683], ["N", 0.8333, 0.5, 0.3683], ["N", 0.0, 0.8333, 0.3683], ["N", 1.0, 0.3333, 0.3683], ["H", 0.3333, 1.0, 0.3462], ["H", 0.1667, 0.1667, 0.3462], ["H", 0.3333, 0.5, 0.3462], ["H", 0.5, 0.8333, 0.3462], ["H", 0.6667, 0.6667, 0.3462], ["H", 0.6667, 0.1667, 0.3462], ["H", 0.8333, 0.5, 0.3462], ["H", 0.0, 0.8333, 0.3462], ["H", 1.0, 0.3333, 0.3462], ["Ga", 0.0066, 0.5083, 0.0008], ["Ga", 0.1728, 0.8382, 0.9982], ["Ga", 0.0054, 0.0111, 0.9999], ["Ga", 0.1684, 0.3419, 0.0016], ["Ga", 0.3374, 0.6701, 0.0011], ["Ga", 0.3326, 0.1679, 0.9987], ["Ga", 0.5004, 0.503, 0.0005], ["Ga", 0.6692, 0.8365, 0.0015], ["Ga", 0.5014, 0.0003, 0.0025], ["Ga", 0.6744, 0.3391, 0.9984], ["Ga", 0.8337, 0.6709, 0.0009], ["Ga", 0.8326, 0.1677, 0.9995], ["N", 0.1725, 0.6733, 0.0141], ["N", 0.3356, 0.0045, 0.0142], ["N", 0.1728, 0.1763, 0.0144], ["N", 0.3375, 0.5053, 0.0157], ["N", 0.5027, 0.8355, 0.0155], ["N", 0.5044, 0.3352, 0.0117], ["N", 0.6673, 0.6686, 0.0143], ["N", 0.8364, 0.0044, 0.0139], ["N", 0.6679, 0.1712, 0.0136], ["N", 0.8365, 0.5042, 0.0142], ["N", 0.0044, 0.8401, 0.012], ["N", 0.9971, 0.3361, 0.0137], ["Ga", 0.1678, 0.6681, 0.0561], ["Ga", 0.3332, 0.0005, 0.056], ["Ga", 0.1681, 0.1682, 0.0562], ["Ga", 0.3341, 0.5009, 0.0568], ["Ga", 0.5, 0.8331, 0.0569], ["Ga", 0.5006, 0.333, 0.0551], ["Ga", 0.6664, 0.6666, 0.0563], ["Ga", 0.834, 0.0009, 0.0561], ["Ga", 0.667, 0.1678, 0.0559], ["Ga", 0.8333, 0.4999, 0.0561], ["Ga", 0.0012, 0.8346, 0.0553], ["Ga", 0.9992, 0.3335, 0.056], ["N", 0.0, 0.5, 0.07], ["N", 0.1667, 0.8333, 0.07], ["N", 0.0, 0.0, 0.07], ["N", 0.1667, 0.3333, 0.07], ["N", 0.3333, 0.6667, 0.07], ["N", 0.3333, 0.1667, 0.07], ["N", 0.5, 0.5, 0.07], ["N", 0.6667, 0.8333, 0.07], ["N", 0.5, 0.0, 0.07], ["N", 0.6667, 0.3333, 0.07], ["N", 0.8333, 0.6667, 0.07], ["N", 0.8333, 0.1667, 0.07], ["Ga", 0.0, 0.5, 0.1123], ["Ga", 0.1667, 0.8333, 0.1123], ["Ga", 0.0, 0.0, 0.1123], ["Ga", 0.1667, 0.3333, 0.1123], ["Ga", 0.3333, 0.6667, 0.1123], ["Ga", 0.3333, 0.1667, 0.1123], ["Ga", 0.5, 0.5, 0.1123], ["Ga", 0.6667, 0.8333, 0.1123], ["Ga", 0.5, 0.0, 0.1123], ["Ga", 0.6667, 0.3333, 0.1123], ["Ga", 0.8333, 0.6667, 0.1123], ["Ga", 0.8333, 0.1667, 0.1123], ["N", 0.1667, 0.6667, 0.1262], ["N", 0.3333, 1.0, 0.1262], ["N", 0.1667, 0.1667, 0.1262], ["N", 0.3333, 0.5, 0.1262], ["N", 0.5, 0.8333, 0.1262], ["N", 0.5, 0.3333, 0.1262], ["N", 0.6667, 0.6667, 0.1262], ["N", 0.8333, 1.0, 0.1262], ["N", 0.6667, 0.1667, 0.1262], ["N", 0.8333, 0.5, 0.1262], ["N", 0.0, 0.8333, 0.1262], ["N", 1.0, 0.3333, 0.1262], ["Ga", 0.1667, 0.6667, 0.1685], ["Ga", 0.3333, 1.0, 0.1685], ["Ga", 0.1667, 0.1667, 0.1685], ["Ga", 0.3333, 0.5, 0.1685], ["Ga", 0.5, 0.8333, 0.1685], ["Ga", 0.5, 0.3333, 0.1685], ["Ga", 0.6667, 0.6667, 0.1685], ["Ga", 0.8333, 1.0, 0.1685], ["Ga", 0.6667, 0.1667, 0.1685], ["Ga", 0.8333, 0.5, 0.1685], ["Ga", 0.0, 0.8333, 0.1685], ["Ga", 1.0, 0.3333, 0.1685], ["N", 0.0, 0.5, 0.1824], ["N", 0.1667, 0.8333, 0.1824], ["N", 0.0, 0.0, 0.1824], ["N", 0.1667, 0.3333, 0.1824], ["N", 0.3333, 0.6667, 0.1824], ["N", 0.3333, 0.1667, 0.1824], ["N", 0.5, 0.5, 0.1824], ["N", 0.6667, 0.8333, 0.1824], ["N", 0.5, 0.0, 0.1824], ["N", 0.6667, 0.3333, 0.1824], ["N", 0.8333, 0.6667, 0.1824], ["N", 0.8333, 0.1667, 0.1824], ["Ga", 0.0, 0.5, 0.2247], ["Ga", 0.1667, 0.8333, 0.2247], ["Ga", 0.0, 0.0, 0.2247], ["Ga", 0.1667, 0.3333, 0.2247], ["Ga", 0.3333, 0.6667, 0.2247], ["Ga", 0.3333, 0.1667, 0.2247], ["Ga", 0.5, 0.5, 0.2247], ["Ga", 0.6667, 0.8333, 0.2247], ["Ga", 0.5, 0.0, 0.2247], ["Ga", 0.6667, 0.3333, 0.2247], ["Ga", 0.8333, 0.6667, 0.2247], ["Ga", 0.8333, 0.1667, 0.2247], ["N", 0.1667, 0.6667, 0.2385], ["N", 0.3333, 1.0, 0.2385], ["N", 0.1667, 0.1667, 0.2385], ["N", 0.3333, 0.5, 0.2385], ["N", 0.5, 0.8333, 0.2385], ["N", 0.5, 0.3333, 0.2385], ["N", 0.6667, 0.6667, 0.2385], ["N", 0.8333, 1.0, 0.2385], ["N", 0.6667, 0.1667, 0.2385], ["N", 0.8333, 0.5, 0.2385], ["N", 0.0, 0.8333, 0.2385], ["N", 1.0, 0.3333, 0.2385], ["H", 0.3333, 1.0, 0.2606], ["H", 0.1667, 0.1667, 0.2606], ["H", 0.3333, 0.5, 0.2606], ["H", 0.5, 0.8333, 0.2606], ["H", 0.6667, 0.6667, 0.2606], ["H", 0.6667, 0.1667, 0.2606], ["H", 0.8333, 0.5, 0.2606], ["H", 0.0, 0.8333, 0.2606], ["H", 1.0, 0.3333, 0.2606], ["O", 0.1771, 0.3185, 0.6471], ["Ta", 0.7627, 0.1721, 0.799], ["O", 0.326, 0.7916, 0.6943], ["O", 0.833, 0.0625, 0.7774], ["Ta", 0.3274, 0.4952, 0.9394], ["O", 0.0619, 0.9511, 0.8551], ["O", 0.1126, 0.3668, 0.8473], ["O", 0.2825, 0.0775, 0.8185], ["O", 0.8234, 0.6602, 0.6469], ["O", 0.8164, 0.647, 0.7344], ["O", 0.9923, 0.6367, 0.7829], ["Ta", 0.9164, 0.8225, 0.8849], ["O", 0.2536, 0.039, 0.908], ["Ta", 0.8711, 0.5442, 0.9403], ["Ta", 0.4819, 0.3269, 0.7611], ["O", 0.4347, 0.7037, 0.7977], ["Ta", 0.8735, 0.6989, 0.7751], ["Be", 0.1568, 0.1682, 0.6595], ["O", 0.1621, 0.4542, 0.9041], ["O", 0.4257, 0.9358, 0.8323], ["O", 0.9084, 0.8749, 0.7514], ["Be", 0.9001, 0.2746, 0.7083], ["Be", 0.9053, 0.6013, 0.6642], ["Ta", 0.8275, 0.0, 0.6743], ["O", 0.5631, 0.5711, 0.8385], ["O", 0.2574, 0.2529, 0.8462], ["Ta", 0.1605, 0.6712, 0.6708], ["O", 0.8865, 0.3846, 0.9174], ["Ta", 0.2097, 0.3346, 0.8811], ["O", 0.9185, 0.1452, 0.6992], ["O", 0.0027, 0.3781, 0.731], ["O", 0.5238, 0.5224, 0.6448], ["O", 0.4123, 0.4439, 0.8878], ["O", 0.478, 0.2276, 0.8559], ["Ta", 0.3748, 0.7451, 0.8324], ["Be", 0.0958, 0.5014, 0.8457], ["O", 0.1799, 0.4152, 0.9653], ["O", 0.9935, 0.9139, 0.9188], ["O", 0.4911, 0.9719, 0.6434], ["O", 0.2902, 0.4999, 0.7322], ["O", 0.9105, 0.3328, 0.7846], ["Be", 0.3143, 0.128, 0.6776], ["O", 0.8518, 0.9594, 0.8746], ["O", 0.6534, 0.8378, 0.9623], ["O", 0.0339, 0.078, 0.9626], ["O", 0.3872, 0.1306, 0.7646], ["Ta", 0.532, 0.6253, 0.8737], ["O", 0.9889, 0.036, 0.6488], ["O", 0.7226, 0.3597, 0.9574], ["O", 0.8032, 0.1297, 0.6454], ["Be", 0.9049, 0.5769, 0.8719], ["O", 0.1177, 0.1501, 0.7503], ["O", 0.3721, 0.3176, 0.7282], ["Ta", 0.5178, 0.8336, 0.9381], ["Be", 0.2115, 0.461, 0.659], ["O", 0.6498, 0.3819, 0.7437], ["Be", 0.8506, 0.7939, 0.723], ["O", 0.4832, 0.5148, 0.7611], ["O", 0.1787, 0.6376, 0.8247], ["O", 0.2459, 0.3884, 0.7972], ["O", 0.265, 0.3064, 0.9256], ["O", 0.1613, 0.5576, 0.7706], ["O", 0.5422, 0.1616, 0.924], ["Ta", 0.4747, 0.964, 0.6821], ["O", 0.9235, 0.7027, 0.8518], ["O", 0.4972, 0.9755, 0.9627], ["O", 0.7389, 0.4643, 0.8743], ["Be", 0.3865, 0.2406, 0.8316], ["O", 0.0165, 0.5675, 0.9623], ["O", 0.1959, 0.8155, 0.6447], ["O", 0.5784, 0.0805, 0.7853], ["Be", 0.1623, 0.292, 0.8236], ["Ta", 0.9879, 0.0397, 0.7771], ["Be", 0.7094, 0.3605, 0.6774], ["Ta", 0.7151, 0.9995, 0.8715], ["O", 0.5398, 0.5854, 0.7024], ["O", 0.8109, 0.6448, 0.9615], ["O", 0.4297, 0.1014, 0.6906], ["O", 0.6807, 0.8139, 0.6482], ["O", 0.2092, 0.8626, 0.9593], ["O", 0.3865, 0.8688, 0.9135], ["Ta", 0.379, 0.0094, 0.7964], ["Ta", 0.3262, 0.5376, 0.774], ["O", 0.2677, 0.6025, 0.6425], ["O", 0.93, 0.6555, 0.9049], ["O", 0.7157, 0.5861, 0.7945], ["O", 0.5682, 0.8264, 0.8587], ["O", 0.2596, 0.8333, 0.7845], ["Ta", 0.7263, 0.2047, 0.9293], ["Be", 0.7655, 0.2315, 0.6591], ["O", 0.6837, 0.3008, 0.6461], ["O", 0.306, 0.1345, 0.9592], ["O", 0.4702, 0.6703, 0.9146], ["O", 0.7253, 0.3001, 0.8229], ["Be", 0.7282, 0.5016, 0.7216], ["O", 0.6701, 0.9937, 0.9139], ["Ta", 0.6567, 0.6411, 0.6704], ["O", 0.0119, 0.6678, 0.6899], ["Be", 0.0139, 0.4267, 0.7621], ["O", 0.0776, 0.1617, 0.895], ["O", 0.6461, 0.9779, 0.6914], ["O", 0.7895, 0.2894, 0.6903], ["Be", 0.996, 0.8322, 0.8328], ["O", 0.7182, 0.4956, 0.688], ["O", 0.0669, 0.1293, 0.8131], ["Be", 0.0215, 0.4506, 0.8973], ["Ta", 0.3515, 0.9927, 0.9346], ["O", 0.1951, 0.1448, 0.6921], ["O", 0.9826, 0.5356, 0.6457], ["O", 0.8088, 0.831, 0.6945], ["Be", 0.5865, 0.5007, 0.813], ["O", 0.8049, 0.1642, 0.9602], ["O", 0.9684, 0.8644, 0.8012], ["O", 0.4831, 0.3448, 0.8044], ["O", 0.4665, 0.4957, 0.9612], ["Be", 0.1436, 0.6684, 0.7899], ["Be", 0.4256, 0.4878, 0.7249], ["Be", 0.1492, 0.4594, 0.7176], ["O", 0.1519, 0.4928, 0.686], ["O", 0.7673, 0.0865, 0.8343], ["Be", 0.2163, 0.1958, 0.7229], ["O", 0.0017, 0.5087, 0.8687], ["Be", 0.1529, 0.0854, 0.8362], ["Ta", 0.1462, 0.1036, 0.9306], ["O", 0.2822, 0.1421, 0.6456], ["Ta", 0.6622, 0.2905, 0.86], ["O", 0.7155, 0.7077, 0.8896], ["O", 0.3614, 0.6802, 0.9609], ["O", 0.3491, 0.6116, 0.8601], ["O", 0.7303, 0.1872, 0.8826]]}, "definitions": "The barrier for holes is the channel's valence edge less the insulator's, and that for electrons is the insulator's conduction edge less the channel's. By our own rule, the glass's valence edge passes over one filled level for every 20 anions, which in oxides usually puts it 0.2 to 0.7 eV under the highest, and with nitrogen can put it further. Its conduction edge passes over up to as many empty levels that are spread over fewer than ten atoms.", "run_times": ["r²SCAN and HSE06 on the channel's crystal (4 atoms): 11 s on 16 vCPUs (Intel Xeon).", "melt, quench and vibrations of the glass with PET-MAD, 6 runs (110 atoms): 1,181 to 3,179 s each on 4 vCPUs (AMD EPYC, Intel Xeon).", "r²SCAN relaxation of the glass in the DFT code, 6 runs (110 atoms): 138 to 606 s each on 16 vCPUs (AMD EPYC, Intel Xeon).", "levels of the glass in the DFT code, once with HSE06 and twice with dielectric-dependent PBE0, 6 runs (110 atoms): 315 to 373 s each on 16 vCPUs (AMD EPYC, Intel Xeon).", "melt and quench of the insulator on the channel with PET-MAD, 10 runs (298 atoms): 707 to 2,955 s each on 16 vCPUs (AMD EPYC, Intel Xeon).", "r²SCAN relaxation of the stack in the DFT code, 10 runs (388 atoms): 319 to 701 s each on 16 vCPUs (AMD EPYC, Intel Xeon)."]}